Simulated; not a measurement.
{"what": "Modifying a surface, as before an etch: OH replaced by Cl, on a rearranged form of amorphous Al₂O₃ with OH", "coverage": "2 exchanges in the cell, which is 1.8 per nm²", "series": "The coverage changes, through 1, 2, 4 and 6 in the cell.", "method": "Plane-wave PAW DFT in our DFT code, with a smooth cutoff centred on 570 eV, a Γ-centred 2×2 mesh, a dipole correction, and Gaussian smearing of 0.02 eV, extrapolated to zero. Slabs and gases were relaxed in r²SCAN+rVV10. RPBE, rev-vdW-DF2 and HSE06 are single points on the r²SCAN+rVV10 structures and lattice, and of those only rev-vdW-DF2 has dispersion. The cell keeps the untreated lattice, so a modified layer can be strained. Energies have no zero-point, thermal or spin–orbit terms, and none is a barrier. Each slab's energy had a search for lower electronic states, spin-polarised ones included (a lighter one in HSE06). Each gas is the lowest of a few shapes, in each functional's own lowest spin, which needn't be the measured ground state.", "starting_surface": "Al₃₆H₁₄O₆₁, over 110.9 Å². The slab was cut from a glass that the learned potential PET-MAD-S 1.6 quenched from the melt, and that r²SCAN+rVV10 relaxed to zero stress. Its lower part is held, and carries three split water molecules. That potential placed the water, and annealed the slab, and r²SCAN+rVV10 then chose among several forms. This is one patch of 1.1 nm² of one glass, whose sites differ from each other and from other patches'. All that, and any count in its name, describes the surface as it was first made. A further search with nothing added, on learned potentials and then in DFT, found a rearranged form, which is the start here. Its energy against the first, in eV a cell, is -0.96 in r²SCAN+rVV10, -0.97 in RPBE and -1.06 in rev-vdW-DF2. Back bonds broken: 7 Al–O. New ones: 8 Al–O. It has 2 fewer OH and 1 more H₂O. Some H has gone into the slab, down to 3.5 Å under the first form's top cation. Atoms other than H, N, O, S and halogens that lie over 1.2 Å from the first places that they best match: 1 Al (up to 1.3 Å). A real surface needn't have this form.", "search": "Basin hopping with short anneals, on the learned potentials PET-MAD-XS and PET-MAD-S (1.6), which have no spin, tried 4,806 structures, with the added atoms on the surface, in its bonds and beneath it. The lowest from a search that began on the surface as it was first made was a start and a candidate too. The lowest structures at a neighbouring coverage (after a further search) and with other added elements were also tried here, first on a learned potential. The surface's own atoms could move, but none was added or lost beyond the exchange, which fixes only the net composition. A structure didn't count if a molecule had come off (but for a hydride that hydrogen bonds hold), if two like added atoms had bonded, if one lay among the held atoms, or if it stood over 6 Å above the starting top. DFT calculated 17 of them and relaxed 14, with PET-MAD-S choosing the optimiser's steps. The lowest in this cell needn't be the real surface's form, nor one that it can reach.", "known_errors": "This surface's values haven't been checked against measurements. On elemental metals, r²SCAN+rVV10 overbound 14 measured adatoms by a mean 12% of their bonds (0.41 eV), and RPBE erred by 5%. Against nine measured enthalpies of reactions among main-group gases, the bare electronic energies were off by a mean 2% (0.16 eV) in r²SCAN+rVV10, 8% in RPBE, 5% in rev-vdW-DF2 and 2% in HSE06. Against four of tungsten's fluorides, which also lack spin–orbit coupling, r²SCAN+rVV10 overbound by a mean 7% (0.9 eV). Removal energies haven't been checked against measurements, and aren't etch rates. They can jump by several eV between coverages, with how well the hole heals. Of about 1,600 whose remaining atoms another calculation also reached, a fifth were over 10% lower with the rest in its lowest known form. RPBE's removal energies can be far below the others'. In one test each on Si, TiN and HfO₂, relaxing the slabs in RPBE at its own volume raised them by 1, 5 and 19% (up to 0.65 eV), which closed under a fifth of that difference. A second search, twice as hard and from another seed, ended over 0.05 eV a cell above or below the first in 3 of 78 plain overlayers, and in 33 of 76 rebuilt layers. Those 33 differed by a median 3% of the mean reaction energy (0.04 eV), and four by over 10%. On the same structures and one k-point, VASP differed from our DFT code by a mean 0.7% in both 173 reaction energies (0.01 eV) and 100 removal energies (0.03 eV). Lower structures can still have been missed. A rebuilt layer's shift of levels depends on the structure that its search ended in, which all the methods share. In 76 such layers a second search moved it by a mean 22% (0.24 eV) in r²SCAN+rVV10, and by up to 2 eV, with a change of sign. It moved 78 plain overlayers' shifts by a mean 4%, and seven of those by 0.05 to 0.5 eV.", "lowest_structure_in_r²SCAN+rVV10": "Back bonds broken in the cell, besides those of the atoms that were exchanged: 9. Added atoms that lie beneath a neighbour: 0. Atoms other than H, N, O, S and halogens that lie over 1.2 Å from the starting places that they best match: 1 Al (up to 1.2 Å). New bonds among the surface's own atoms: 9 Al–O. These changes count from the rearranged start. Of the back bonds of the surface as it was first made it breaks fewer (3), so some may only undo that rearrangement. New bonds to the starting surface's terminal groups aren't counted, though those can take part. The starting surface had 1 H₂O more.", "reaction_energies_eV (negative is downhill)": [{"reaction": "OH(surface) + HCl(g) → Cl(surface) + H₂O(g)", "methods_on_its_sign": "they agree", "mean_from_1_to_2_in_the_cell": {"r²SCAN+rVV10": -0.01, "RPBE": 0.48, "rev-vdW-DF2": 0.26, "HSE06": -0.09}}, {"reaction": "OH(surface) + 1/2 Cl₂(g) → Cl(surface) + 1/2 O₂(g) + 1/2 H₂(g)", "methods_on_its_sign": "they agree"}], "the_modified_layer": {"about": "All in r²SCAN+rVV10, as means over each group. For the surface's own atoms, two numbers are the values before and after the modification. Bonds are judged by distance. A back bond joins two of the starting surface's atoms, other than H and terminal groups, and counts as broken once it's 25% longer or another atom has gone into it. ICOHP (more negative for a stronger covalent bond, and not a bond energy) and the bond order ICOBI come from our DFT code's own, still provisional projection, and compare only between bonds of the same elements. Bader's charges are left out where their basins are in doubt. Löwdin's depend on the projection, and show only trends.", "added_atoms": [{"atoms": "2 Cl, bonded to 1 Al", "height_over_those_Å": 1.89, "Bader_charge_e": -0.83, "Löwdin_charge_e": -0.34, "Cl–Al": {"length_Å": 2.16, "range_Å": [2.13, 2.19], "ICOHP_eV": -6.97, "ICOBI": 0.79}}], "lowest_and_highest_added_atom_over_the_starting_top_Å": [-0.49, -0.02], "mean_distance_to_the_nearest_like_added_atom_Å": {"Cl": 4.35}, "the_surface's_atoms": [{"atoms": "2 Al, bonded to 1 Cl of the added atoms", "rise_Å": -0.16, "Bader_charge_e": [2.58, 2.57], "change_of_Löwdin_charge_e": -0.14, "back_bonds_an_atom": {"before": 3.0, "kept": 3.0, "new": {"O": 1.0}}, "kept_back_bonds": {"to": "O", "length_Å": [1.795, 1.85], "ICOHP_eV": [-5.83, -4.98], "ICOBI": [0.556, 0.464]}}], "broken_back_bonds_in_the_cell": 9}, "levels_eV": {"about": "The edges are the highest filled and lowest empty levels on the mesh, from the vacuum over the top face. The whole slab's are often states of its untreated back, so the upper half's take only levels with a third or more of their weight above about the starting slab's middle, and can jump by 1 eV or more as a level crosses that share. They are a thin slab's, which may be surface states, and aren't the bulk's ionisation energy or electron affinity.", "edges": {"r²SCAN+rVV10": {"before": {"whole_slab": [-5.89, -1.68], "upper_half": [-5.89, -1.68]}, "after": {"whole_slab": [-7.32, -2.83], "upper_half": [-7.32, -2.35]}}, "HSE06": {"before": {"whole_slab": [-6.72, -1.47], "upper_half": [-6.72, -1.47]}, "after": {"whole_slab": [-8.14, -2.63], "upper_half": [-8.14, -2.03]}}}, "rise_of_the_vacuum_level_over_the_held_atoms'_potential": {"RPBE": 1.4, "rev-vdW-DF2": 1.36, "HSE06": 1.45}}, "other_structures": {"others_that_r²SCAN+rVV10_relaxed_to_within_0.01_to_0.2_eV_a_cell": 5, "some_with_other_sites_or_bonds (which needn't be the next lowest)": [{"r²SCAN+rVV10_energy_above_this_one_eV_a_cell": 0.06, "added_atoms": "2 Cl bonded to 1 Al. Broken bonds of the surface's own: 0."}]}, "structure": {"about": "Relaxed in r²SCAN+rVV10, in Cartesian Å, and without its 73 deepest atoms.", "cell": [[10.363, 0.0, 0.0], [-0.074, 10.699, 0.0], [0.0, 0.0, 31.0]], "added": ["Cl 0.03 2.63 13.67", "Cl 8.29 9.51 13.20"], "others": ["H 8.85 7.62 12.32", "H 1.15 7.76 12.27", "H 4.56 9.08 12.05", "H 2.17 3.34 12.03", "H 0.14 0.03 11.93", "O 3.62 9.06 11.83", "O 9.06 6.81 11.83", "Al 9.40 2.50 11.79", "H 3.64 0.16 11.52", "O 7.80 1.68 11.42", "O 8.63 4.14 11.37", "O 9.95 0.57 11.35", "O 2.78 3.57 11.32", "O 1.20 7.80 11.31", "Al 8.09 10.59 11.30", "O 4.13 0.90 11.14", "Al 7.75 5.75 11.09", "O 6.26 4.69 11.06", "O 3.57 6.31 10.79", "O 6.39 9.99 10.79", "Al 2.93 7.96 10.72", "O 6.51 7.10 10.72", "Al 7.00 3.12 10.56", "Al 10.27 6.76 10.44", "O 0.71 5.22 10.42", "O 0.11 2.74 10.37", "Al 5.21 5.86 10.27", "Al 3.68 2.47 10.16", "Al 2.46 4.96 10.07", "O 8.63 9.21 10.01", "Al 5.53 0.57 9.98", "O 5.54 2.33 9.97", "Al 6.94 8.56 9.86", "Al 9.64 4.18 9.70"]}, "run_times": ["r²SCAN+rVV10 relaxation of the starting surface in our DFT code, with other functionals' single points, 2 runs (111 atoms): 386 to 789 s each on 16 vCPUs (AMD EPYC, Intel Xeon).", "r²SCAN+rVV10 relaxations of a gas in our DFT code, with other functionals' single points, 5 runs (2 to 3 atoms): 29 to 800 s each on 8 vCPUs (AMD EPYC).", "r²SCAN+rVV10 relaxations with the treatment undone, in our DFT code (111 atoms): 409 s on 16 vCPUs (Intel Xeon).", "HSE06 single points in our DFT code, from r²SCAN+rVV10's states, 2 runs (109 to 111 atoms): 566 to 890 s each on 32 vCPUs (Intel Xeon).", "basin hopping on the learned potentials PET-MAD-XS and PET-MAD-S (1.6), 3 runs (109 atoms): 849 to 1,746 s each on 16 vCPUs (AMD EPYC, Intel Xeon).", "r²SCAN+rVV10 relaxations of a coverage's candidates in our DFT code, with other functionals' single points (109 atoms): 2,372 s on 16 vCPUs (Intel Xeon).", "relaxations with a learned potential, and not DFT, 2 runs (109 atoms): 1 to 2 s each on one shared H100.", "a look for atoms to remove, on the learned potential PET-MAD-S (1.6): 1 s on 16 vCPUs (AMD EPYC)."]}